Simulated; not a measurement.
{"material": "amorphous SiO₂", "defect": "Fe in place of Si", "method": "These results are calculated by density functional theory, in the hybrid HSE06 unless a key names another functional. The film is modelled by 6 periodic cells, with no surface, which were chosen from 12 for a low energy, a wide gap and few dangling bonds. First the learned potential PET-MAD-S 1.6 quenched them from the melt at about 80 K/ps, with springs to keep hot anions from pairing. r²SCAN then aged each by keeping whichever of over 100 local disturbances lowered it, and r²SCAN+rVV10 relaxed it to zero stress. Plain r²SCAN then relaxed its atoms once more. Each site is a random Si atom of a cell. The film only relaxes about the defect, and isn't melted or annealed with it, so an impurity that was there during growth may be bonded otherwise. Our plane-wave PAW DFT code relaxed each charge at fixed volume and spin, first in r²SCAN (500 eV) from distorted starts and from the neighbouring charges' structures, and then in HSE06 (450 eV) from the best of those, at the k-point (¼, ¼, ¼), with Γ too for the band edges. Spin–orbit coupling and zero-point motion are left out. Charged cells have Kumagai and Oba's correction, and vertical levels that of Gake et al., both in our own code, with the film's dielectric constants from perturbation theory in r²SCAN, at Γ in one to three of its cells.", "known_error": "In our tests, mostly on vacancies, H and main-group guests in oxides and nitrides, a site's thermodynamic level in HSE06 moved by 0.05 eV in VASP at the same structures (root mean square), by 0.2 in a cell four times as large, and by 0.2 with 60% more starts, which moved a mean of six sites by 0.1. Most hardly moved, and a few by 1 eV or more. Those starts moved HSE06's vertical levels by 0.4 eV, and formation energies in both HSE06 and r²SCAN by 0.2, apart from two sites in Si₃N₄. Where we compared them, HSE06's gaps of such cells lay from about 1.5 eV under measured ones (SiO₂ and AlN) to about 1 over (Nb₂O₅), so whether a level near an edge is in a real film's gap isn't settled.", "check_against_measurements": "In HSE06, eleven vertical levels in amorphous oxides were 0.9 eV from measured absorption, photoemission and detrapping energies (root mean square), which misses our bar of 0.6, though an absorption also has the attraction that these leave out. The error in a change was 1.2 eV, against 2.1 for predicting none. HSE06's thermodynamic levels in two silicate glasses failed against redox potentials in melts: under 80% of pairs were in order, and changes were worse than predicting none. A melt compensates each charge and these cells don't, and the errors follow the defect's charge, by about 1 eV for each unit.", "warnings": ["Some of these results are doubtful; see the notes after them."], "definitions": "A level is the Fermi level at which two relaxed charges are equal in energy, whatever barrier lies between them. A vertical level keeps the atoms of its first charge, and has no attraction between electron and hole. Each method's edges are its own highest filled and lowest empty levels of the same cell with nothing added. They can be tail states, and they and the film's own traps can lie on the miscoordinated atoms that a fast quench leaves. U is the level at which a charge gains an electron less that at which it loses one. It is given only at sites where every carrier is on or beside the defect, and the spin on the Fe changes in both steps with no bond between anions made or broken, so its mean needn't be the difference of the mean levels. A carrier counts as spread if under about half of it lies in a sphere of 15 atoms' volume. So small a cell can't hold a shallow, hydrogen-like state. A state with no unpaired electron is spin-restricted. Each method has its own state of each charge, which is the lowest that it found, except that one with a spread carrier has to be 0.7 eV lower to count, and one with a carrier trapped elsewhere 0.5 eV. Charges that weren't tried can be lower, as the film itself can trap further carriers. A bond is any contact within 0.45 Å of the covalent radii's sum that no third atom bridges at over 80°. Formation energies have the Fermi level at the method's own valence edge, and exchange atoms with bcc Fe and Si. They leave out what the glass itself gained, where undoing the defect shows a gain. If the Fe held all the change, its formal valence would be the charge plus 4. An atom's spin or share is that in its Voronoi cell.", "charges_tried": ["+1", "0", "−1", "−2"], "charges_left_out_as_too_large_for_the_cell": ["−3"], "site": "4 of 6", "place_angstrom": [1.75, 9.32, 0.18], "bonds_of_the_Si_that_was_there_in_r2scan": "O at 1.60, O at 1.61, O at 1.62, O at 1.63 Å", "the_host_cells_atoms_by_number_of_bonds_in_r2scan": {"O": {"2": 72}, "Si": {"4": 36}}, "structure_before_relaxing_made_from_the_r2scan_host": {"lattice_angstrom": [[11.41, 0.223, 0.147], [0.223, 12.046, -0.093], [0.147, -0.094, 12.041]], "positions_angstrom": {"O1": [6.45, 6.72, 9.76], "O2": [2.23, 5.91, 9.3], "O3": [4.02, 2.93, 5.45], "O4": [10.4, 8.56, 7.47], "O5": [5.74, 7.65, 3.22], "O6": [7.11, 5.96, 4.76], "O7": [0.32, 7.21, 5.34], "O8": [8.82, 6.35, 10.98], "O9": [1.37, 2.46, 5.57], "O10": [2.19, 7.84, 0.59], "O11": [10.82, 7.59, 9.81], "O12": [8.54, 3.82, 3.38], "O13": [9.56, 9.75, 0.67], "O14": [0.62, 6.13, 2.06], "O15": [2.11, 3.49, 10.1], "O16": [2.99, 0.72, 0.73], "O17": [9.32, 1.79, 11.4], "O18": [7.53, 3.39, 10.34], "O19": [2.1, 5.39, -0.1], "O20": [8.38, 8.29, 9.2], "O21": [4.98, 0.57, 4.84], "O22": [0.73, 9.84, 1.33], "O23": [10.17, 10.09, 9.67], "O24": [11.16, 5.97, 7.54], "O25": [3.62, 11.52, 2.97], "O26": [10.0, 3.88, 6.52], "O27": [7.49, 8.54, 4.92], "O28": [10.43, 8.42, 2.69], "O29": [8.2, 3.86, 0.78], "O30": [3.13, 5.92, 2.19], "O31": [2.86, -0.24, 10.22], "O32": [2.95, 11.1, 7.57], "O33": [11.42, 5.29, 10.76], "O34": [10.65, 7.32, 0.34], "O35": [8.27, 2.16, 5.46], "O36": [7.47, 8.48, 11.68], "O37": [3.11, 10.21, 0.08], "O38": [9.35, 5.94, 2.15], "O39": [6.85, 1.59, 12.06], "O40": [8.44, 2.44, 8.03], "O41": [0.8, 11.22, 8.96], "O42": [5.89, 10.27, 3.75], "O43": [2.76, 7.3, 4.4], "O44": [5.35, 11.64, 11.32], "O45": [9.19, 6.81, 5.99], "O46": [11.1, 11.71, 11.49], "O47": [2.26, 4.69, 4.49], "O48": [6.73, 4.58, 8.16], "O49": [2.59, 4.38, 7.09], "O50": [1.54, 11.88, 5.49], "O51": [7.61, 9.15, 2.22], "O52": [5.39, 0.44, 1.81], "O53": [3.8, 2.08, 2.99], "O54": [6.28, 2.6, 3.87], "O55": [11.81, 1.99, 10.95], "O56": [10.29, 11.2, 2.79], "O57": [11.46, 3.49, 8.66], "O58": [3.84, 10.42, 5.31], "O59": [6.74, 5.4, 2.25], "O60": [1.11, 9.35, 10.81], "O61": [11.14, 1.33, 4.03], "O62": [2.44, 7.03, 6.97], "O63": [10.72, 1.42, 1.46], "O64": [1.68, 9.3, 5.96], "O65": [4.7, 5.42, 4.09], "O66": [1.8, 1.4, 8.53], "O67": [9.22, 4.8, 8.84], "O68": [4.54, 5.96, 8.07], "O69": [8.6, 1.27, 3.06], "O70": [7.46, 11.13, 0.4], "O71": [6.77, 7.05, 7.12], "O72": [10.57, 1.37, 6.57], "Si73": [7.89, 2.45, 3.93], "Si74": [8.23, 4.77, 2.11], "Si75": [3.82, 0.72, 2.11], "Si76": [6.12, 0.23, 0.39], "Si77": [1.97, 6.35, 1.17], "Si78": [8.0, 2.65, 11.69], "Si79": [2.95, 5.78, 7.85], "Si80": [3.76, 11.54, 11.54], "Si81": [0.41, 1.15, 5.37], "Si82": [2.25, 11.88, 8.77], "Si83": [7.95, 3.77, 8.85], "Si84": [1.83, 7.72, 5.65], "Si85": [2.46, 10.69, 6.08], "Si86": [10.61, 7.2, 6.61], "Si87": [1.05, 2.46, 9.49], "Si88": [10.56, 6.99, 1.92], "Si89": [4.66, 11.19, 4.19], "Si90": [10.52, 4.55, 7.9], "Si91": [2.54, 3.59, 5.66], "Si92": [7.95, 9.63, 0.71], "Si93": [9.93, 8.66, 9.0], "Si94": [10.43, 6.55, 10.97], "Si95": [10.15, 0.79, 2.86], "Si96": [11.5, 10.68, 10.33], "Si97": [10.6, 9.87, 1.92], "Si98": [6.05, 6.09, 3.54], "Si99": [10.74, 1.23, 11.89], "Si100": [3.17, 5.84, 3.8], "Si101": [6.7, 8.92, 3.54], "Si102": [7.73, 7.46, 10.43], "Si103": [1.66, 4.98, 10.49], "Si104": [4.8, 2.09, 4.31], "Si105": [9.32, 2.41, 6.65], "Si106": [7.63, 7.13, 5.74], "Si107": [6.13, 6.09, 8.27], "Fe108": [1.75, 9.32, 0.18]}}, "gap_in_hse06_ev": 7.47, "gap_in_r2scan_ev": 6.37, "levels": [{"charges": "+1/0", "above_valence_edge_in_hse06_ev": 0.26, "below_conduction_edge_in_hse06_ev": 7.21, "above_valence_edge_in_r2scan_ev": 0.09}, {"charges": "0/−1", "above_valence_edge_in_hse06_ev": 2.52, "below_conduction_edge_in_hse06_ev": 4.95, "above_valence_edge_in_r2scan_ev": 2.3}, {"charges": "−1/−2", "above_valence_edge_in_hse06_ev": 6.85, "below_conduction_edge_in_hse06_ev": 0.62, "above_valence_edge_in_r2scan_ev": 6.23}], "vertical_levels": [{"from_charge": "+1", "to_charge": "0", "above_valence_edge_in_hse06_ev": 1.57, "below_conduction_edge_in_hse06_ev": 5.9}, {"from_charge": "0", "to_charge": "−1", "above_valence_edge_in_hse06_ev": 3.97, "below_conduction_edge_in_hse06_ev": 3.5}, {"from_charge": "−1", "to_charge": "0", "above_valence_edge_in_hse06_ev": 1.36, "below_conduction_edge_in_hse06_ev": 6.11}, {"from_charge": "−1", "to_charge": "−2", "above_valence_edge_in_hse06_ev": 8.1, "below_conduction_edge_in_hse06_ev": -0.63, "notes_on_hse06": ["Here it lies within the conduction band."]}, {"from_charge": "−2", "to_charge": "−1", "above_valence_edge_in_hse06_ev": 5.6, "below_conduction_edge_in_hse06_ev": 1.88}], "u_by_charge_in_hse06_ev": {"0": 2.26, "−1": 4.33}, "states_in_hse06": [{"charge": "+1", "unpaired_electrons": 3, "carriers": "on or beside the defect", "lowest_of_the_charges_tried_at_fermi_levels": "below 0.26 eV", "formation_energy_in_r2scan_ev": 5.88, "correction_included_in_hse06_ev": 0.46, "bonds_of_the_added_Fe": "O at 1.69, O at 1.70, O at 1.71, O at 1.71 Å", "atoms_with_most_spin": [{"atom": "Fe108", "spin": 2.82}], "other_minima": [{"uncorrected_energy_over_this_in_hse06_ev": 0.02, "unpaired_electrons": 5}], "unpaired_electrons_tried_in_either_method": [1, 3, 5], "starts": {"HSE06": 6, "r²SCAN": 16}, "largest_force_ev_per_angstrom": 0.021, "relaxed_positions_of_atoms_that_moved_over_0.15_angstrom": {"O10": [2.08, 7.8, 0.91], "O14": [0.51, 5.96, 2.11], "O17": [9.41, 1.92, 11.38], "O30": [3.06, 5.77, 2.25], "O31": [2.98, -0.18, 10.12], "O37": [3.24, 10.29, -0.04], "O39": [6.98, 1.6, 12.14], "O44": [5.47, 11.74, 11.25], "Si77": [1.88, 6.19, 1.28], "Si80": [3.88, 11.69, 11.43]}}, {"charge": "0", "unpaired_electrons": 4, "carriers": "on or beside the defect", "lowest_of_the_charges_tried_at_fermi_levels": "above 0.26 eV and below 2.52 eV", "formation_energy_in_r2scan_ev": 5.97, "bonds_of_the_added_Fe": "O at 1.73, O at 1.75, O at 1.76, O at 1.79 Å", "atoms_with_most_spin": [{"atom": "Fe108", "spin": 3.41}, {"atom": "O10", "spin": 0.19, "from_the_added_atom_angstrom": 1.8, "bonds": "Si at 1.61, Fe at 1.75 Å"}, {"atom": "O37", "spin": 0.17, "from_the_added_atom_angstrom": 1.8, "bonds": "Si at 1.62, Fe at 1.79 Å"}], "unpaired_electrons_tried_in_either_method": [0, 2, 4], "starts": {"HSE06": 1, "r²SCAN": 12}, "largest_force_ev_per_angstrom": 0.038, "relaxed_positions_of_atoms_that_moved_over_0.15_angstrom": {"O10": [2.37, 7.95, 1.07], "O11": [10.86, 7.75, 9.89], "O15": [2.17, 3.61, 10.23], "O17": [9.52, 2.16, 11.35], "O19": [2.09, 5.71, -0.15], "O23": [10.23, 10.23, 9.51], "O29": [8.15, 4.03, 0.74], "O30": [3.09, 5.69, 2.22], "O31": [3.0, -0.28, 10.12], "O37": [3.49, 10.13, -0.12], "O39": [7.13, 1.57, 12.17], "O41": [0.8, 11.52, 8.97], "O44": [5.51, 11.86, 11.18], "O46": [10.91, 11.83, 11.41], "O55": [12.01, 1.97, 11.03], "O60": [1.17, 9.63, 10.73], "O66": [2.03, 1.53, 8.6], "Si80": [3.94, 11.54, 11.42], "Si87": [1.19, 2.52, 9.58], "Si96": [11.48, 10.89, 10.26], "Fe108": [1.89, 9.39, 0.19]}}, {"charge": "−1", "unpaired_electrons": 5, "carriers": "on or beside the defect", "lowest_of_the_charges_tried_at_fermi_levels": "above 2.52 eV and below 6.85 eV", "formation_energy_in_r2scan_ev": 8.27, "correction_included_in_hse06_ev": 0.36, "bonds_of_the_added_Fe": "O at 1.82, O at 1.84, O at 1.87, O at 1.87 Å", "atoms_with_most_spin": [{"atom": "Fe108", "spin": 4.25}, {"atom": "O10", "spin": 0.17, "from_the_added_atom_angstrom": 1.8, "bonds": "Si at 1.57, Fe at 1.82 Å"}, {"atom": "O22", "spin": 0.17, "from_the_added_atom_angstrom": 1.8, "bonds": "Si at 1.58, Fe at 1.84 Å"}, {"atom": "O60", "spin": 0.16, "from_the_added_atom_angstrom": 1.9, "bonds": "Si at 1.58, Fe at 1.87 Å"}], "unpaired_electrons_tried_in_either_method": [1, 3, 5], "starts": {"HSE06": 1, "r²SCAN": 16}, "largest_force_ev_per_angstrom": 0.038, "relaxed_positions_of_atoms_that_moved_over_0.15_angstrom": {"O10": [2.31, 7.78, 0.91], "O16": [3.1, 0.78, 0.61], "O17": [9.58, 2.2, 11.35], "O22": [0.7, 10.06, 1.36], "O23": [10.21, 10.23, 9.45], "O29": [8.19, 4.06, 0.75], "O30": [3.06, 5.61, 2.23], "O31": [3.04, -0.22, 10.1], "O37": [3.6, 10.28, -0.04], "O39": [7.23, 1.58, 12.23], "O41": [0.81, 11.48, 8.94], "O44": [5.56, 12.01, 11.15], "O46": [10.89, 11.81, 11.34], "O55": [12.04, 1.93, 10.99], "O60": [1.13, 9.53, 10.65], "O66": [2.0, 1.49, 8.52], "Si76": [6.26, 0.31, 0.39], "Si78": [8.14, 2.78, 11.71], "Si80": [3.99, 11.63, 11.41], "Si96": [11.5, 10.81, 10.23], "Fe108": [1.96, 9.41, 0.18]}}, {"charge": "−2", "unpaired_electrons": 4, "carriers": "on or beside the defect", "lowest_of_the_charges_tried_at_fermi_levels": "above 6.85 eV", "formation_energy_in_r2scan_ev": 14.5, "correction_included_in_hse06_ev": 1.61, "bonds_of_the_added_Fe": "O at 1.94, O at 1.96, O at 1.98, O at 2.00 Å", "atoms_with_most_spin": [{"atom": "Fe108", "spin": 3.69}], "unpaired_electrons_tried_in_either_method": [0, 2, 4], "starts": {"HSE06": 1, "r²SCAN": 15}, "largest_force_ev_per_angstrom": 0.029, "relaxed_positions_of_atoms_that_moved_over_0.15_angstrom": {"O4": [10.25, 8.48, 7.43], "O5": [5.65, 7.69, 3.44], "O10": [2.41, 7.94, 1.31], "O11": [10.83, 7.82, 9.85], "O15": [2.19, 3.67, 10.26], "O16": [3.12, 0.67, 0.61], "O17": [9.69, 2.41, 11.38], "O19": [2.08, 5.78, -0.14], "O20": [8.36, 8.49, 9.29], "O22": [0.62, 10.12, 1.28], "O23": [10.24, 10.33, 9.32], "O25": [3.79, 11.46, 2.86], "O26": [10.11, 3.82, 6.66], "O29": [8.09, 4.12, 0.73], "O30": [2.98, 5.52, 2.24], "O31": [3.08, -0.22, 10.08], "O33": [11.47, 5.47, 10.66], "O35": [8.27, 2.34, 5.45], "O37": [3.89, 10.19, -0.19], "O38": [9.28, 6.1, 2.19], "O39": [7.41, 1.52, 12.24], "O41": [0.79, 11.7, 8.9], "O42": [5.99, 10.28, 3.93], "O43": [2.66, 7.18, 4.32], "O44": [5.6, 12.19, 11.09], "O45": [9.21, 6.63, 5.98], "O46": [10.76, 11.93, 11.22], "O47": [2.19, 4.59, 4.61], "O50": [1.43, 11.77, 5.4], "O52": [5.5, 0.6, 1.73], "O55": [12.12, 1.95, 11.07], "O56": [10.09, 11.24, 2.82], "O57": [11.58, 3.46, 8.8], "O59": [6.66, 5.54, 2.31], "O60": [1.15, 9.72, 10.55], "O62": [2.55, 6.95, 6.88], "O66": [2.13, 1.6, 8.61], "O67": [9.26, 4.64, 8.96], "O70": [7.3, 11.02, 0.4], "Si74": [8.16, 4.94, 2.12], "Si76": [6.29, 0.35, 0.35], "Si77": [1.99, 6.46, 1.34], "Si78": [8.18, 2.82, 11.71], "Si80": [4.08, 11.58, 11.37], "Si82": [2.35, 12.03, 8.74], "Si87": [1.26, 2.52, 9.62], "Si90": [10.59, 4.48, 8.06], "Si93": [9.92, 8.82, 8.98], "Si94": [10.48, 6.72, 10.95], "Si96": [11.5, 10.94, 10.16], "Si99": [10.82, 1.36, 11.85], "Si100": [3.07, 5.69, 3.81], "Si103": [1.7, 5.18, 10.51], "Fe108": [2.07, 9.45, 0.15]}}], "notes_on_the_results": {"warnings": ["HSE06 often shares a hole between two O in silica, as at five of our six sites of Al there, where spin resonance finds it on one."]}}